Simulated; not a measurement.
{"formula": "In2S3", "space_group": "Cc", "property": "dielectric response", "method": {"name": "r²SCAN perturbation theory for the field, and r²SCAN+rVV10 finite displacements for the vibrations, at 0 K", "program": "dft", "known_error": "In our tests against measurements, in r²SCAN, electronic permittivities of main-group and closed-shell compounds were typically 4% too high (65 crystals), and static ones under 20 were 4% off (85, mostly measured at room temperature)."}, "notes": ["The indices and the reflectance, at normal incidence, hold well below the gap and above the vibrations, and the polarisability is by Clausius and Mossotti's relation. A single permittivity is a mean over directions, and the single index and the reflectance follow from the mean electronic permittivity. The principal indices are listed lowest first, and the birefringence is their spread.", "Tensors have x along a and y in the plane of a and b, and a Born tensor is that of the atom at its site's listed position, with a row for each direction of the field. An element's sites are numbered in the structure's order.", "The listed frequencies are harmonic, at Γ and transverse, with each degenerate set given once. Stability away from Γ wasn't calculated.", "The static permittivity is for a cell that keeps its shape, so it leaves out any part from a piezoelectric strain.", "The remaining notes are on the crystal's structure and ground state.", "The gap in r²SCAN+rVV10 is typically 20 to 30% too narrow, by our tests."], "structure": {"cell": {"a": 6.851, "b": 11.776, "c": 6.816, "beta": 109.52}, "sites": [["In", "4a", 0, 0.083, 0], ["In", "4a", 0.0281, 0.2594, 0.5038], ["S", "4a", 0.1298, 0.4236, 0.354], ["S", "4a", 0.1426, 0.2602, 0.8926], ["S", "4a", 0.167, 0.0824, 0.3885]], "relaxed_in": "r²SCAN+rVV10", "starting_structure": "a calculated one from the Alexandria database"}, "values": {"static_permittivity": 9.97, "electronic_permittivity": 5.62, "ionic_permittivity": 4.36, "refractive_index": 2.37, "principal_refractive_indices": [2.355, 2.358, 2.396], "birefringence": 0.041, "reflectance_below_the_gap": 0.165, "electronic_polarisability_Å3_per_formula_unit": 18.7, "static_permittivity_tensor": [[8.9, 0, -1.19], [0, 9.42, 0], [-1.19, 0, 11.6]], "electronic_permittivity_tensor": [[5.6, 0, -0.08], [0, 5.54, 0], [-0.08, 0, 5.7]], "born_charges_e": [{"site": "In1", "mean": 2.82, "tensor": [[2.9, 0.5, -0.21], [-0.61, 2.74, -0.04], [-0.35, -0.02, 2.83]]}, {"site": "In2", "mean": 2.8, "tensor": [[2.77, 0.56, 0.07], [-0.47, 2.78, -0.32], [0.19, 0.38, 2.85]]}, {"site": "S1", "mean": -1.67, "tensor": [[-2.17, -0.48, -0.05], [-0.52, -1.63, 0.06], [-0.09, -0.05, -1.2]]}, {"site": "S2", "mean": -1.97, "tensor": [[-2.3, -0.62, -0.18], [-0.52, -1.42, 0.43], [-0.21, 0.47, -2.18]]}, {"site": "S3", "mean": -1.99, "tensor": [[-1.21, -0.19, 0.38], [-0.07, -2.47, 0.09], [0.46, -0.09, -2.3]]}], "infrared_active_frequencies_cm-1": [42, 53, 72, 75, 83, 84, 97, 105, 109, 111, 130, 214, 231, 239, 247, 271, 282, 286, 300, 300, 307, 307, 315, 335, 339, 354, 355], "permittivity_that_each_adds": [0.02, 0.1, 0.18, 0.15, 0.93, 0.05, 0.31, 0.18, 0.16, 0.01, 0.0, 0.03, 0.15, 0.0, 0.22, 0.64, 0.35, 0.49, 0.03, 0.03, 0.01, 0.12, 0.0, 0.02, 0.0, 0.04, 0.13], "other_optical_frequencies_cm-1": [], "highest_polar_longitudinal_frequency_cm-1": 376}, "measured": ["Measured on In2S3 (I41/amd): electronic permittivity 6.5.", "Measured on In2S3 (beta, I41/amd): highest zone-centre phonon 368 cm⁻¹ (300 K, Raman).", "Measured on In2S3 (tetragonal defect spinel, I41/amd): highest zone-centre phonon 367 cm⁻¹ (Raman scattering).", "Measured on In2S3 (γ, P-3m1): refractive index 3.06 (300 K, As-doped).", "Measured on In2S3 (γ, P-3m1): refractive index 2.84 (300 K, Sb-doped).", "Measured on In2S3 (I41/amd): static permittivity 13.5.", "Measured on In2S3 (β, I41/amd): static permittivity 13.5 (300 K, n-type)."], "ground_state": {"method": "r²SCAN+rVV10", "program": "dft", "energy_above_hull_meV_per_atom": 67, "magnetic_order": "none"}, "notes_on_the_results": {"notes": ["Of the 4.36 that the ions add to the mean permittivity, 0.93 comes from the vibration at 83 cm⁻¹ (kinetic energy 70% S and 30% In), 0.64 from that at 271 cm⁻¹ (83% S and 17% In) and 0.49 from that at 286 cm⁻¹ (82% S and 18% In). The lowest vibration that adds 0.1 or more is at 72 cm⁻¹ (82% In and 18% S), and adds 0.18. The polar vibrations' mean frequency, weighted by what each adds and taken over inverse squares, is 114 cm⁻¹.", "The lowest optical vibration's kinetic energy is 78% In and 22% S, and the highest one's 88% S and 12% In.", "The remaining notes are on the crystal's structure and ground state.", "The crystal lies 67 meV per atom above another structure of this formula, a measured one (COD 4000813) in space group I4_1/amd."]}, "run_times": {"this_property": ["r²SCAN+rVV10 finite-difference Γ-point phonons with their ground state (10 atoms, 63 k-points): 99 s on 16 vCPUs (Intel Xeon).", "r²SCAN DFPT permittivity and Born charges with their ground state (10 atoms, 63 k-points, further k-points of its own for the field's response): 33 s on 16 vCPUs (AMD EPYC).", "Together these used 35 vCPU-minutes."]}}